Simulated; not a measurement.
{"formula": "Ca5P3", "space_group": "P6_3/mcm", "property": "electric field gradients and quadrupole couplings", "method": {"name": "r²SCAN", "program": "dft", "known_error": "In our tests on 74 crystals, none a known magnet or with a U, 83 quadrupole couplings lay typically 10% from the measured ones, but small ones can be far off, and in four salts with nearly degenerate d orbitals Fe's Mössbauer splittings were mostly 1.6 to 3 times too large."}, "notes": ["The gradients are for atoms at rest. Vzz is the tensor's principal value of largest size. A coupling is the size of eQVzz/h, for the isotope's tabulated quadrupole moment Q (Stone, IAEA, INDC(NDS)-0833, 2021). A site's number counts its element's sites in the structure's order.", "The gradients are those of the magnetic state, whose order, uneven filling of the orbitals or slight distortion can give a site a gradient or an asymmetry that the structure's symmetry forbids. Where it makes a site's atoms differ, the largest is given. An NQR line leaves out the hyperfine field of that order, which would split it.", "The remaining notes are on the crystal's structure and ground state.", "r²SCAN can give a metal moments that are too large, or that the real one lacks, and can choose the wrong order."], "caution": "Some of these results are doubtful; see the notes after them.", "structure": {"cell": {"a": 8.275, "c": 6.672}, "sites": [["Ca", "4d", "1/3", "2/3", 0], ["Ca", "6g", 0.2552, 0, 0.25], ["P", "6g", 0.6105, 0, 0.25]], "relaxed_in": "r²SCAN", "starting_structure": "a calculated one, made by putting other elements into a structure from the Materials Project or the Crystallography Open Database and relaxing it with the learned potential PET-OMat"}, "values": {"sites": {"Ca1": {"Vzz_1e21_V_per_m2": 0.4, "asymmetry": 0.0, "Vzz_axis": "along c (towards a neighbouring Ca)", "isotope": "43Ca", "quadrupole_coupling_size_MHz": 0.392, "highest_NQR_line_MHz": 0.084}, "Ca2": {"Vzz_1e21_V_per_m2": -3.59, "asymmetry": 0.81, "Vzz_axis": "at right angles to c (towards a neighbouring P)", "isotope": "43Ca", "quadrupole_coupling_size_MHz": 3.54, "highest_NQR_line_MHz": 0.705}, "P": {"Vzz_1e21_V_per_m2": 1.78, "asymmetry": 0.93}}}, "ground_state": {"method": "r²SCAN", "program": "dft", "energy_above_hull_meV_per_atom": 0, "magnetic_order": "ferromagnetic", "kind_of_order_is_decided_in_this_method": false}, "notes_on_the_results": {"notes": ["At P, a coarser mesh of k-points may change the gradient by up to a quarter, or by 0.04 × 10²¹ V/m² where it is small.", "Where the asymmetry is near 1, Vzz's sign and axis say little.", "The remaining notes are on the crystal's structure and ground state.", "Learned potentials relaxed some other structures of this formula and put them higher, and DFT didn't calculate them, so one may still be lower.", "The magnetic order is undecided, since a rougher run with opposed spins, which are slight within the atomic spheres, ended near or below parallel spins and wasn't followed up.", "The ground state's bands, in r²SCAN, touch or overlap only slightly, and that functional can close a real gap."]}, "run_times": {"this_property": ["r²SCAN single point with electric field gradients, 2 runs (16 atoms, spin-polarised): 28 s (288 k-points) and 50 s (640 k-points) on 16 vCPUs (AMD EPYC)."]}}